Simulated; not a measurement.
{"formula": "HBr", "space_group": "Cmc2_1", "property": "band gap", "method": {"name": "HSE06, without phonons or spin–orbit coupling, but for the values that name the coupling", "program": "dft", "known_error": "In our tests on crystals of molecules or rare-gas atoms, HSE06's gap was 2 to 4.6 eV narrower than our G₀W₀'s and 3.8 narrower than one measured band gap, though 0.3 above one edge of absorption."}, "structure": {"cell": {"a": 6.11, "b": 5.225, "c": 5.385}, "sites": [["H", "4a", 0, 0.0599, 0], ["Br", "4a", 0, 0.2573, 0.1896]], "relaxed_in": "r²SCAN+rVV10", "starting_structure": "a measured one, of the deuterated compound, from the Crystallography Open Database"}, "values": {"band_gap_eV": 5.93, "gap_type": "direct", "valence_top_at": "Γ", "conduction_bottom_at": "Γ", "least_direct_gap_eV": 5.93, "band_gap_with_spin_orbit_eV": 5.86}, "ground_state": {"method": "r²SCAN+rVV10", "program": "dft", "energy_above_hull_meV_per_atom": 0, "band_gap_eV": 5.15, "magnetic_order": "none"}, "notes_on_the_results": {"notes": ["The gap with spin–orbit coupling is HSE06's, less the 0.07 eV that the coupling takes from the gap in r²SCAN on this structure.", "The remaining notes are on the crystal's structure and ground state.", "Its volume ends 8% smaller than in the measured structure from which it began. The calculation leaves out thermal and zero-point expansion."]}, "run_times": {"this_property": ["HSE06 single point with band energies (4 atoms, 64 k-points, bands at 1 k-point): 7 s on 16 vCPUs (AMD EPYC).", "r²SCAN single point, 2 runs (4 atoms): 5 s (108 k-points) and 8 s (432 k-points) on 4 vCPUs (AMD EPYC).", "r²SCAN single point with band energies, 2 runs (4 atoms, 108 k-points): 5 s (bands at 8 k-points) and 7 s (bands at 123 k-points) on 4 vCPUs (AMD EPYC).", "r²SCAN+SOC single point with band energies (4 atoms, 108 k-points, with a search for the band edges over many further k-points): 7 s on 16 vCPUs (AMD EPYC).", "Together these used 5.4 vCPU-minutes.", "Of these, the runs added for a study of the band edges with spin–orbit coupling (methods run: r²SCAN, r²SCAN+SOC) used 3.5 vCPU-minutes.", "A calculation may also rest on runs that weren't added for it."]}}